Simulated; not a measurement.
{"formula": "Y2Mo3Si4", "space_group": "P2_1/c", "property": "pair of antisites", "of": {"defect": "Mo and Y on each other's sites", "charge": 0}, "method": {"name": "r²SCAN supercell, relaxed in a fixed cell", "program": "dft", "known_error": "It wasn't checked against measurement; in our tests larger cells changed it by up to 0.52 eV, and may change it by more where the two atoms aren't neighbours or leave their sites."}, "notes": ["Two nearby atoms of unlike elements, from among Mo, Si and Y, were exchanged in a supercell of 54 atoms that repeats every 9.7 Å, and all atoms were relaxed in the fixed cell.", "An element's sites are numbered in the order in which the structure lists them.", "The remaining notes are on the crystal's structure and ground state.", "A real form can lie above another if it is made at high pressure or temperature. DFT can also misrank two forms, as r²SCAN puts rutile above anatase, and hcp Co above bcc."], "caution": "The crystal's structure or ground state is in some doubt; see the notes after the results.", "values": {"energy_to_exchange_two_nearby_atoms_eV": 2.9}, "structure": {"cell": {"a": 6.848, "b": 6.913, "c": 6.737, "beta": 108.86}, "sites": [["Y", "4e", 0.3088, 0.17, 0.4374], ["Mo", "2a", 0, 0, 0], ["Mo", "4e", 0.2497, 0.6624, 0.2513], ["Si", "4e", 0.0056, 0.6313, 0.8727], ["Si", "4e", 0.4094, 0.5454, 0.6307]], "relaxed_in": "r²SCAN", "starting_structure": "a calculated one from the Materials Project"}, "ground_state": {"method": "r²SCAN", "program": "dft", "energy_above_hull_meV_per_atom": 7, "magnetic_order": "none"}, "notes_on_the_results": {"notes": ["The cheapest pair that stays exchanged is Mo1–Y (3.24 Å), whose exchange takes 2.90 eV.", "The mean distance to the atoms that were nearest to each site goes from 2.75 to 2.84 Å with Y on Mo1's site (2 Mo and 6 Si, which end at 2.74 to 3.01 Å) and from 2.88 to 2.81 Å with Mo on Y's site (7 Si, which end at 2.51 to 3.31 Å). Those atoms are each site's nearest before the swap, and needn't be so afterwards.", "A learned potential (PET-OMat) gave DFT its first guesses, and found no other low minimum by pushing the atoms around this pair, leaving aside any in which it goes back. Also relaxed: Mo1–Y (3.23 Å), 0.04 eV higher; Mo2–Y (3.24 Å), 0.11 eV higher; Mo2–Y (3.28 Å), 0.24 eV higher; Mo2–Y (3.64 Å), 0.38 eV higher; Mo2–Y (3.60 Å), 0.38 eV higher; Mo2–Y (3.70 Å), 0.40 eV higher; Mo2–Y (3.62 Å), 0.60 eV higher. Part of that comparison is only on the relaxation's coarser k-points. Si2–Y (2.89 Å) doesn't count, since on relaxing one of the two atoms goes back to its own site. Further pairs were relaxed only with that potential, which puts Mo2–Si2 (2.55 Å), Mo2–Si1 (2.53 Å), Mo1–Si1 (2.69 Å) and 11 more higher, though it can misrank them.", "The remaining notes are on the crystal's structure and ground state.", "The crystal lies 7 meV per atom above another structure of this formula, one built by analogy with a form of Lu₂Mo₃Si₄, in space group Pnma."]}, "run_times": {"this_property": ["The learned potential PET-OMat, relaxations of a supercell with an antisite pair (54 atoms, 23 defect positions): 28 s on 16 vCPUs (AMD EPYC).", "r²SCAN relaxation in a fixed cell, 10 runs (54 atoms, 3×3×3 k-mesh): from 45 s (4 steps) to 2.0 min (14 steps) on 16 vCPUs (AMD EPYC), summing to 11 min.", "r²SCAN single point, 20 runs: from 59 s (18 atoms, 540 k-points) to 3.0 min (54 atoms, 180 k-points) on 16 vCPUs, summing to 35 min.", "r²SCAN single point (18 atoms, 81 k-points): 37 s on 4 vCPUs (Intel Xeon).", "Together these used 12 vCPU-hours.", "Its runs, timed or not, include those on the perfect crystal."]}}